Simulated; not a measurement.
{"fragment": "CH3CHNCH3", "formula": "C3H7N", "face": "CoSi₂(110)", "about": "Part of a network of reactions for the thermal atomic layer deposition of CoSi2 on itself. The slab was cut from the crystal at rev-vdW-DF2's lattice (a = 5.349 Å), and is 7.6 Å thick, with its lowest 60% of atoms held and Co and Si outermost. In rev-vdW-DF2 its surface energy is 16% above that of the lowest face that was tried, (111), at chemical potentials midway between those of the film's equilibria with its two neighbouring solids. In rev-vdW-DF2's tests of this slab with Cl, CO and an adatom, a finer k-mesh than the energies' moved an energy of adsorption by up to 0.03 eV (1.8%), a wider cell (where the site was the same) by 0.02 eV (1.3%), and more held layers by 0.03 eV (1.8%), where the percentages are of those energies' mean size.", "method": "Plane-wave PAW DFT. rev-vdW-DF2 made the structures and vibrations, from starts that learned potentials proposed, and r²SCAN+rVV10, optB88-vdW and RPBE are single points on those structures. optB88-vdW is close kin to rev-vdW-DF2, so their agreement shows little, and RPBE has no dispersion, so it binds large fragments too weakly. A star marks what is adsorbed. Each fragment is alone in its cell on a clean face, where a film that grows is crowded and rough. Energies are electronic, with no zero-point energy unless they say so. The slab is Co30Si60, with its lowest 54 atoms held, in a cell of 1.21 nm² by 25 Å, with a dipole correction. Its k-mesh is 2×2 shifted for structures and 3×3 shifted for energies, which are extrapolated from a Gaussian smearing of 0.2 eV. Each energy had a search for lower electronic states. rev-vdW-DF2's also tested for a magnet, and the other methods have spin only where it found one. Free molecules and solids were relaxed in rev-vdW-DF2 too, in cells and meshes of their own, and each method has one cutoff for them and the slab. Atoms count as bonded within 1.22 times the sum of their covalent radii plus 0.1 Å, and hollows of different stacking aren't told apart. Wavenumbers are with the slab held still, so by the reduced mass the stretch of a bond to one of its atoms is too low, by up to about half where that atom is much the lighter.", "search": "The learned potential PET-MAD relaxed 112 starts, which were made by docking it at random sites. It then tried 64 changes to the lowest. Another learned potential relaxed 144 more starts. DFT relaxed 5 of the proposed structures.", "known_errors": ["Against 9 binding energies of H, O and small molecules on Ru, Rh and Ir, derived from measurements, the mean absolute error was 0.33 eV (29% of the mean size) in rev-vdW-DF2, 0.49 (43%) in r²SCAN+rVV10, 0.33 (29%) in optB88-vdW and 0.29 (25%) in RPBE. In rev-vdW-DF2, all of them were too strong. RPBE's error is mostly that of NH₃ and two alkanes, which it binds too weakly or not at all. In rev-vdW-DF2, 7 differences between them of over 0.2 eV (0.61 on average) were 25% off, and 100% had the right sign. So rev-vdW-DF2 missed our pass mark (0.2 eV and 25%, with differences under 50% off and 85% right in sign). Trends between faces are barely tested. No measured case had a halogen, a precursor or a large ligand, or was on Mo or a compound.", "A random 75 early fragments were searched again, about three times as hard and from another seed. In rev-vdW-DF2 that found a state over 0.1 eV lower (3% of a mean formation energy) in 6 of them, by at most 0.8 eV. The larger ones among them had had about 50 to 65 starts on PET-MAD, where later ones have 112."], "adsorption_energy_eV": {"reaction": "CH3CHNCH3(g) → CH3CHNCH3*", "rev-vdW-DF2": -1.66, "r²SCAN+rVV10": -1.87, "optB88-vdW": -1.74, "RPBE": -0.61, "range": "1.26 eV, 86% of their mean size (0.21 eV without RPBE)", "signs": "agree"}, "formation_energy_eV": {"reaction": "3 CH4(g) + NH3(g) → CH3CHNCH3* + 4 H2(g)", "rev-vdW-DF2": 1.8, "r²SCAN+rVV10": 2.04, "optB88-vdW": 1.67, "RPBE": 3.2, "range": "1.53 eV, 70% of their mean size (0.37 eV without RPBE)", "signs": "agree"}, "desorption": {"about": "Whole, by detailed balance with an ideal gas, assuming that every collision sticks with no barrier, on 15 sites a nm². It may react sooner. The adsorbate's atoms vibrate harmonically on a rigid slab, with imaginary modes and those under 50 cm⁻¹ raised to that, which understates the entropy of what is loosely bound.", "°C": [200, 300, 400], "rev-vdW-DF2_zero_point_change_on_adsorbing_eV": 0.06, "free_energy_of_adsorption_at_10_Pa_eV": {"rev-vdW-DF2": [-0.28, 0.0, 0.27], "r²SCAN+rVV10": [-0.48, -0.21, 0.07], "optB88-vdW": [-0.36, -0.08, 0.19], "RPBE": [0.77, 1.05, 1.32]}, "log10_rate_constant_per_s": {"rev-vdW-DF2": [1.1, 4.0, 6.0], "r²SCAN+rVV10": [-1.1, 2.2, 4.4], "optB88-vdW": [0.2, 3.3, 5.4], "RPBE": [12.3, 13.2, 13.9], "range": [13.4, 11.0, 9.5], "range_without_RPBE": [2.2, 1.8, 1.6]}}, "in_rev-vdW-DF2": {"bonded": "C to 1 Si; N to 1 Si", "bonds_to_the_slab_Å": {"C5–Si(s)": [1.95], "N7–Si(s)": [1.74]}, "own_bonds_Å": {"C1–C5": 1.53, "C5–N7": 1.46, "N7–C8": 1.46}, "bader_charge_e": -1.25, "bader_charges_e": {"C1": 0.01, "C5": -0.26, "N7": -1.39, "C8": 0.34}, "work_function_eV": {"clean": 5.09, "with_it": 4.58}, "largest_move_of_a_slab_atom_Å": 0.32, "wavenumbers_cm-1": "58 65 144 182 210 225 293 310 377 491 619 868 926 999 1043 1084 1114 1124 1202 1275 1346 1394 1418 1425 1442 1454 2803 2901 2925 2962 2993 3001 3012", "poses_and_their_eV_above_it_on_the_structures_mesh": [["C to 1 Si; N to 1 Si", 0.0], ["C to 1 Co and 1 Si; N to 1 Co and 1 Si", 0.19], ["C to 1 Si; N to 1 Co and 1 Si", 0.25], ["C to 1 Co; N to 1 Co and 1 Si", 0.29]], "structure_Å": "C1 0.00 0.00 2.76; H2 1.07 0.27 2.80; H3 -0.31 -0.28 3.78; H4 -0.57 0.90 2.46; C5 -0.22 -1.15 1.77; H6 0.34 -2.04 2.12; N7 -1.63 -1.52 1.61; C8 -2.32 -1.93 2.82; H9 -2.40 -1.09 3.54; H10 -1.77 -2.76 3.31; H11 -3.33 -2.27 2.58; Si(s) 0.49 -0.76 -0.01; Si(s) -2.28 -1.65 -0.01"}, "run_times": ["a search for a fragment's poses with the learned potential PET-MAD (101 atoms): 1,021 s on 16 vCPUs (Intel Xeon).", "relaxations with a learned potential, and not DFT (101 atoms): 28 s on one shared H100.", "rev-vdW-DF2 relaxation of a slab, 6 runs (90 to 101 atoms): 25 to 335 s each on 16 vCPUs (AMD EPYC, Intel Xeon).", "rev-vdW-DF2 single point on a slab, with a search for lower electronic states, 3 runs (90 to 101 atoms): 59 to 470 s each on 16 vCPUs (AMD EPYC, Intel Xeon).", "r²SCAN+rVV10 single point on a slab, with a search for lower electronic states, 2 runs (90 to 101 atoms): 132 to 216 s each on 16 vCPUs (AMD EPYC, Intel Xeon).", "optB88-vdW single point on a slab, with a search for lower electronic states, 2 runs (90 to 101 atoms): 75 to 154 s each on 16 vCPUs (Intel Xeon).", "RPBE single point on a slab, with a search for lower electronic states, 2 runs (90 to 101 atoms): 38 to 58 s each on 16 vCPUs (AMD EPYC, Intel Xeon).", "rev-vdW-DF2 force constants of an adsorbate by finite differences in the DFT code, 2 runs (101 atoms): 462 to 493 s each on 16 vCPUs (AMD EPYC)."]}